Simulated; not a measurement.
{"formula": "CsMnCl3", "space_group": "Pm-3m", "property": "dielectric response", "method": {"name": "r²SCAN+U+rVV10 (U = 1.7 eV on Mn) finite displacements for the vibrations and the Born charges, by forces and Berry phases, and HSE06 perturbation theory for the electronic permittivity, at 0 K, in its magnetic order", "program": "dft", "known_error": "In our tests of this method on magnetic insulators in which HSE06 gave a value, most of them with a U, the electronic permittivity was typically 5% from the measured one (12 crystals, whose mean errors reached 10%), and the static one typically 7% (15, many measured at room temperature, whose mean errors reached 21%)."}, "notes": ["Perturbation theory here doesn't take r²SCAN with spin, so the electronic permittivity is HSE06's, on the same structure.", "The indices and the reflectance, at normal incidence, hold well below the gap and above the vibrations, and the polarisability is by Clausius and Mossotti's relation.", "Tensors have x along a and y in the plane of a and b, and a Born tensor is that of the atom at its site's listed position, with a row for each direction of the field.", "The listed frequencies are harmonic, at Γ and transverse, with each degenerate set given once. Stability away from Γ wasn't calculated.", "The remaining notes are on the crystal's structure and ground state.", "In our tests on five chlorides and bromides, the gap in r²SCAN with a U was up to 1.5 eV too narrow.", "r²SCAN+U+rVV10 can choose the wrong magnetic order, or give one to a crystal that really has none."], "structure": {"cell": {"a": 5.093}, "sites": [["Cs", "1a", 0, 0, 0], ["Mn", "1b", 0.5, 0.5, 0.5], ["Cl", "3c", 0, 0.5, 0.5]], "relaxed_in": "r²SCAN+U+rVV10 (U = 1.7 eV on Mn)", "starting_structure": "a calculated one from the Materials Cloud three-dimensional crystals database, as copied in the data set Massive Atomic Diversity"}, "values": {"static_permittivity": 8.96, "electronic_permittivity": 3.15, "ionic_permittivity": 5.81, "refractive_index": 1.78, "principal_refractive_indices": [1.775, 1.775, 1.775], "birefringence": 0.0, "reflectance_below_the_gap": 0.078, "electronic_polarisability_Å3_per_formula_unit": 13.2, "static_permittivity_tensor": [[8.96, 0, 0], [0, 8.96, 0], [0, 0, 8.96]], "electronic_permittivity_tensor": [[3.15, 0, 0], [0, 3.15, 0], [0, 0, 3.15]], "born_charges_e": [{"site": "Cs", "mean": 1.33}, {"site": "Mn", "mean": 2.62}, {"site": "Cl", "mean": -1.32, "tensor": [[-2.14, 0, 0], [0, -0.9, 0], [0, 0, -0.9]]}], "infrared_active_frequencies_cm-1": [75, 117, 228], "permittivity_that_each_adds": [0.05, 4.78, 0.98], "other_optical_frequencies_cm-1": [112], "highest_polar_longitudinal_frequency_cm-1": 276}, "measured": ["Measured on CsMnCl3 (I, R-3m): refractive index 1.692 (at 643.3 nm, in the basal plane).", "Measured on CsMnCl3 (I, R-3m): refractive index 1.6971 (at 579.1 nm, in the basal plane).", "Measured on CsMnCl3 (I, R-3m): refractive index 1.7197 (at 629 nm, along c)."], "ground_state": {"method": "r²SCAN+U+rVV10", "program": "dft", "energy_above_hull_meV_per_atom": 0, "magnetic_order": "antiferromagnetic"}, "notes_on_the_results": {"notes": ["Of the 5.81 that the ions add to the mean permittivity, 4.78 comes from the vibration at 117 cm⁻¹ (kinetic energy 62% Cl and 31% Mn) and 0.98 from that at 228 cm⁻¹ (87% Cl and 13% Mn). The polar vibrations' mean frequency, weighted by what each adds and taken over inverse squares, is 126 cm⁻¹.", "The lowest optical vibration's kinetic energy is 48% Cs, 37% Mn and 15% Cl, and the highest one's 87% Cl and 13% Mn.", "The structure's symmetry forbids piezoelectricity.", "For comparison, the crystal was relaxed again and calculated wholly in PBEsol, with a U of 3.9 eV on Mn, without dispersion forces. Its volume there is 1.1% smaller. Its gap on the k-mesh is then 3.93 eV. That gives a mean electronic permittivity of 3.44 and a static one of 10.4, with the lowest vibration at 67 cm⁻¹. That relaxation, and any run in PBEsol with phonons or Berry phases, count in this record's times, but not in its values."]}, "run_times": {"this_property": ["r²SCAN+U+rVV10 finite-difference Γ-point phonons with their ground state (10 atoms, 4×4×4 k-mesh, spin-polarised): 20 s on 16 vCPUs (AMD EPYC).", "r²SCAN+U+rVV10 single point with Berry-phase polarisation, 5 runs (10 atoms, 4×4×4 k-mesh, spin-polarised): 11 to 37 s each on 4 vCPUs, summing to 2.0 min.", "HSE06 single point (10 atoms, 2×2×2 k-mesh, spin-polarised): 7 s on 16 vCPUs (Intel Xeon).", "HSE06 DFPT permittivity and Born charges with their ground state (10 atoms, 2×2×2 k-mesh, further k-points of its own for the field's response, spin-polarised): 76 s on 16 vCPUs (Intel Xeon).", "PBEsol+U single point, 2 runs (10 atoms, spin-polarised): 10 s (4×4×4 k-mesh) and 10 s (6×6×6 k-mesh) on 4 vCPUs (Intel Xeon).", "PBEsol+U relaxation (10 atoms, 4×4×4 k-mesh, spin-polarised, 4 steps): 11 s on 4 vCPUs (Intel Xeon).", "PBEsol+U single point with band energies, 2 runs (10 atoms, 6×6×6 k-mesh, spin-polarised): 13 s (bands at 5 k-points) and 18 s (bands at 20 k-points) on 4 vCPUs (Intel Xeon).", "PBEsol+U DFPT Γ-point phonons, permittivity and Born charges with their ground state (10 atoms, 4×4×4 k-mesh, further k-points of its own for the field's response, spin-polarised): 63 s on 16 vCPUs (Intel Xeon).", "Together these used 57 vCPU-minutes."]}}